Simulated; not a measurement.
{"title": "Diffusion of Na through AuAl₂, by Al vacancies", "series": ["Guests in AuAl₂, on the Al site", "Na in intermetallic compounds, on a host atom's site"], "method": "Plane-wave PAW DFT in our DFT code, in a neutral periodic cell of the ideal crystal, of fixed size, at 0 K, with no zero-point energy or spin–orbit coupling. The learned potential PET-MAD-S 1.6 proposed starting structures, and gives none of the values. r²SCAN relaxed them with quicker settings: a 2×2×2 k-mesh, a smearing of 0.2 eV, coarser grids, larger cores for a host's late metals, and plane waves that fade out around 390 eV. r²SCAN's energies are single points at those structures, on a 6×6×6 mesh (interpolated from a coarser one) with that cutoff at 450 eV and a search for lower electronic and magnetic states, and are extrapolated from a smearing of 0.1 eV to none. PBEsol, RPBE and optB86b-vdW gave single points on the coarse mesh, with spin only where r²SCAN has moments and with those structures stretched to each one's own lattice, and take r²SCAN's correction for the mesh.", "search": "The potential found 8 forms and tried 59 paths between them. r²SCAN then made 11 relaxations, screened the saddles that could matter by single points, and made 5 climbing-image elastic bands, from bent starts. No saddle's vibrations were calculated. The search allows one vacancy, within 5.5 Å of the guest, and at most one host atom on a wrong site, so it leaves out clusters of vacancies. This is diffusion through the perfect lattice, while in a real film grain boundaries are often much faster.", "definitions": "The migration barrier is the highest saddle of the lowest path found on which the guest can travel without end, over the defect's lowest form. The pair has to travel as a whole, so the vacancy must also get round the guest, or leave it and come back. A binding energy is positive where the two attract. The activation energies are the highest saddle over the lone guest on its site, with and without the cost of making the vacancy, and hold at low temperature while few guests are paired. But where a vacancy costs less than the binding energy, most guests on these sites are paired in equilibrium, so the one with equilibrium vacancies counts from the pair, and equals the migration barrier. Clusters aren't allowed for. A guest that prefers another sort of site has to pay that difference too. A removed host atom goes to a reservoir at either of two limits. Each is where the host meets that pure element (face-centred cubic Au; face-centred cubic Al) or, if that comes first, where the other element's vacancies cost nothing. Each method has its own limits, which are named as in r²SCAN. These are outer bounds, which ignore antisites, the host's other compounds and any that the guest would form. A relaxation volume is by how much the defect would swell a free crystal, and directions are on the conventional cell's three axes.", "known_errors": "Against measurements, the main method's activation energies with equilibrium vacancies, taken at a pure element's chemical potential or midway between the two and not at these records' narrower limits, were 51% off on average (2.25 eV, and at worst 101% too high, for Mo in MoSi₂) for 10 cases in TiC, ZrC, NbC, NiAl, MoSi₂, TiSi₂, CoSi₂ and TiN, and 9 were too high. That misses our mark for the values. The other functionals erred alike. The cell's size and the search's limits explain a part. The rest, which wasn't tested, is probably that real samples are off stoichiometry, and diffuse by clusters of defects or along boundaries. So diffusion in a real film may be many decades faster. The barrier wasn't checked apart from the other terms. In tests, a final mesh 1.6 times as dense moved 9 barriers by 0.01 eV on average (0.4% of their size, and 0.03 eV at most), and 21 vacancies' formation energies by 0.03 eV on average (1.4% of their size, and 0.13 eV at most). Cells of twice the size moved 14 barriers by 0.09 eV on average (3.0% of their size, and 0.39 eV at most), and 12 vacancies' formation energies by 0.07 eV on average (2.3% of their size, and 0.29 eV at most). VASP in our DFT code's place moved 7 barriers by 0.01 eV on average (0.3% of their size, and 0.02 eV at most), and 4 vacancies' formation energies by 0.01 eV on average (0.3% of their size, and 0.02 eV at most). The search can miss a lower path or form. Of 53 routes that a test searched again, twice as hard and with other potentials, 4 ended with a saddle or a resting form over 0.1 eV lower, and 2 with one that much higher, by up to 23% of the barrier. Binding energies are less sure in proportion. The denser mesh moved 7 of them by 0.03 eV on average (9% of their size, and 0.06 eV at most), and the larger cells moved 10 by 0.04 eV (10%, and 0.14 eV at most).", "host": {"name": "AuAl₂", "structure": "fluorite", "space_group": "Fm-3m (225)", "r²SCAN lattice constants, Å": [6.012, 6.012, 6.012], "r²SCAN bulk modulus, GPa": 118, "supercell": "96 sites, at least 12.02 Å from their images", "formation energy, eV per atom": {"r²SCAN": -0.48, "PBEsol": -0.45, "RPBE": -0.42, "optB86b-vdW": -0.44}, "r²SCAN mean Bader charges, e": {"Au": -3.81, "Al": 1.9}, "r²SCAN chemical potentials, in eV from the pure elements'": {"Au-rich": {"Au": 0.0, "Al": -0.73}, "Al-rich": {"Au": -1.45, "Al": 0.0}}}, "values": {"migration barrier, eV": {"r²SCAN": 1.12, "PBEsol": 0.99, "RPBE": 0.9, "optB86b-vdW": 0.94}, "vacancy's formation energy, eV": {"against pure Al": {"r²SCAN": 1.9, "PBEsol": 1.92, "RPBE": 1.49, "optB86b-vdW": 1.74}, "Au-rich": {"r²SCAN": 1.18, "PBEsol": 1.24, "RPBE": 0.86, "optB86b-vdW": 1.08}, "Al-rich": {"r²SCAN": 1.9, "PBEsol": 1.92, "RPBE": 1.49, "optB86b-vdW": 1.74}}, "activation energy with equilibrium vacancies, eV": {"Au-rich": {"r²SCAN": 1.99, "PBEsol": 1.95, "RPBE": 1.48, "optB86b-vdW": 1.78}, "Al-rich": {"r²SCAN": 2.72, "PBEsol": 2.63, "RPBE": 2.11, "optB86b-vdW": 2.44}}, "binding energy of the lowest pair, eV": {"r²SCAN": 0.3, "PBEsol": 0.28, "RPBE": 0.28, "optB86b-vdW": 0.24}, "activation energy at a fixed concentration of vacancies, eV": {"r²SCAN": 0.82, "PBEsol": 0.71, "RPBE": 0.62, "optB86b-vdW": 0.7}, "r²SCAN binding energy of a pair 5.21 Å apart, partly with the quicker settings, eV": 0.13, "the path's highest hop that moves the guest": {"in which": "the guest moves 2.11 Å", "its top over the lowest pair, eV": {"r²SCAN": 0.11, "PBEsol": 0.08, "RPBE": 0.08, "optB86b-vdW": 0.09}}, "directions": "That barrier is for travel in all three dimensions.", "agreement": "r²SCAN, PBEsol, RPBE and optB86b-vdW put the migration barrier from 0.90 to 1.12 eV, a spread of 20% of r²SCAN's value."}, "rates": {"about": "Each is log₁₀ of a rate in s⁻¹, as ν exp(−E/kT) with that functional's energy. ν is 4.8 THz, the frequency in a sine-shaped well of the limiting hop's r²SCAN height, length and mass. That leaves out the entropy and the number of equivalent hops, which can add two or more decades, and an error of 0.1 eV is 0.75 decades at 400 °C.", "one pair's passages over the highest saddle": {"100 °C": {"r²SCAN": -2.4, "PBEsol": -0.7, "RPBE": 0.5, "optB86b-vdW": -0.0}, "400 °C": {"r²SCAN": 4.3, "PBEsol": 5.2, "RPBE": 5.9, "optB86b-vdW": 5.6}, "800 °C": {"r²SCAN": 7.4, "PBEsol": 8.0, "RPBE": 8.5, "optB86b-vdW": 8.3}}}, "the lowest form, in r²SCAN": {"form": "The guest is on a site of Al, 0.44 Å from its centre. Empty site: Al (2.6 Å from the guest).", "guest's nearest atoms' distances, Å": {"Au": [2.68, 2.68, 2.9, 2.9], "Al": [3.09, 3.09, 3.09, 3.09, 3.42]}, "guest's Bader charge, e": 0.78, "guest's Bader volume, Å³": 8.7, "guest's moment, μB": 0.0, "relaxation volume, Å³": 6.9, "atoms around the guest (x y z from it, Å)": "Au 1.72 -1.11 -1.73; Au -1.73 -1.11 1.72; Au 1.53 1.94 1.53; Au -1.53 1.94 -1.53; Al 3.06 0.44 -0.03; Al -0.03 0.44 3.06; Al 0.03 0.44 -3.06; Al -3.06 0.44 0.03; Al 0.00 3.42 0.00"}, "the highest saddle, in r²SCAN": {"on a hop in which": "an atom of Al moves 3.01 Å", "that atom's nearest atoms' distances, Å": {"Au": [2.45, 2.47, 3.11], "Al": [2.92, 2.96, 2.96, 3.06]}, "guest's nearest atoms' distances, Å": {"Au": [2.69, 2.7, 2.89, 2.9], "Al": [3.09, 3.09, 3.1, 3.11, 3.38]}, "guest's Bader charge, e": 0.78, "guest's Bader volume, Å³": 8.6, "guest's moment, μB": 0.0, "relaxation volume, Å³": 9.8, "atoms around the guest (x y z from it, Å)": "Au 1.73 -1.12 -1.74; Au -1.72 -1.03 1.81; Au -1.52 1.92 -1.54; Au 1.55 1.92 1.52; Al 3.06 0.43 -0.04; Al -3.06 0.42 0.05; Al 0.04 0.43 -3.07; Al 0.00 0.48 3.07; Al 0.01 3.38 -0.01"}, "path": {"about": "Energies here are r²SCAN's with the quicker settings, over form A, which is the lowest with the final ones. These hops can be repeated without end, and each round advances the guest by 2.13 Å along [0 1 1] on average.", "forms": {"A": {"energy, eV": 0.0, "form": "The guest is on a site of Al, 0.44 Å from its centre. Empty site: Al (2.6 Å from the guest)."}, "B": {"energy, eV": 0.35, "form": "The guest is on a site of Al, 0.02 Å from its centre. Empty site: Al (4.2 Å from the guest)."}}, "hops": [{"from": "A", "to": "B", "in which": "an atom of Al moves 3.01 Å", "top, eV": 1.14}, {"from": "B", "to": "A", "in which": "an atom of Al moves 3.01 Å", "top, eV": 1.14}, {"from": "A", "to": "A", "in which": "the guest moves 2.11 Å", "top, eV": 0.12}]}, "run_times": ["r²SCAN relaxation of the perfect supercell, in our DFT code (96 atoms): 43 s on 16 vCPUs (AMD EPYC).", "r²SCAN single points at the full cutoff, on the fine mesh with a search for lower electronic states, and on the coarse mesh, in our DFT code, 6 runs (95 to 96 atoms): 24 to 27 s each on one H100.", "single points in PBEsol, RPBE, optB86b-vdW, in our DFT code, 4 runs (95 to 96 atoms): 11 to 17 s each on one H100.", "relaxations of a reference crystal or molecule in each functional, in our DFT code, 8 runs (1 to 3 atoms): 5 to 15 s each on 8 vCPUs (AMD EPYC, Intel Xeon).", "a search for forms and paths with the learned potential PET-MAD-S 1.6, which only proposes structures (95 atoms): 672 s on 8 vCPUs (Intel Xeon).", "a stretch of the search for the lowest path, which is many r²SCAN relaxations and elastic bands, in our DFT code (95 atoms): 92 s on one H100.", "a search for single sites' forms with the learned potential PET-MAD-S 1.6, which only proposes structures, 2 runs (95 to 96 atoms): 81 to 202 s each on 4 vCPUs (AMD EPYC, Intel Xeon).", "r²SCAN relaxations of one site, in our DFT code, 2 runs (95 to 96 atoms): 44 to 123 s each on 8 vCPUs (AMD EPYC, AMD EPYC 9755)."]}